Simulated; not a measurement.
{"formula": "Lu4Al2O9", "space_group": "P2_1/c", "property": "orbital make-up of the electronic states", "method": {"name": "r²SCAN, with Löwdin's projections of the states", "program": "our DFT code", "known_error": "In our tests on 61 crystals, our DFT code and VASP agreed within 0.05 eV on a centre and 1 point on a share nine times in ten, but another choice of orbitals often changes a share by 10 to 60% of itself, and typically moves a centre by 0.1 eV, or by 0.3 for an early metal's d and 0.7 for a metal's p."}, "notes": ["Our DFT code projects the states on free atoms' orbitals, made orthogonal by Löwdin's method, and our own script averages over energy, so counts and shares are approximate.", "A shell's centre is the mean energy of the middle 80% of its filled states, over all its element's atoms, and its marks are the means around their 10% and 90% points. Its count includes its share of the bonds, so a formally empty shell has one too.", "What a shell has below the lowest energy that is counted, as in the 2s bands of N, O and F, is left out, so its count can be short.", "Energies are from the valence-band top, and states are counted down to −12 eV. A shell may have gaps between its marks, so its centre is a mean and needn't be a level. Weight in a distant band can pull a mark far out, and the centre too.", "The shares of the highest filled and the lowest empty state are means over any states that are degenerate with them. Those within 0.3 eV can differ, since a flatter band nearby can outweigh that state.", "The d shell of Lu is wide enough to take in part of the neighbours' states, so its weight in the filled states can be too high.", "r²SCAN puts Lu's filled 4f levels too high, so their centre is too shallow, and their share of the highest filled states can be too high.", "These states are calculated without spin–orbit coupling, which would split Lu 4f.", "The remaining notes are on the crystal's structure and ground state.", "The gap in r²SCAN is typically 20 to 30% too narrow, by our tests."], "caution": "Some of these results are doubtful; see the notes after them.", "structure": {"cell": {"a": 7.167, "b": 10.219, "c": 11.019, "beta": 107.87}, "sites": [["Lu", "4e", 0.0859, 0.1161, 0.412], ["Lu", "4e", 0.234, 0.6176, 0.7164], ["Lu", "4e", 0.2748, 0.0994, 0.8022], ["Lu", "4e", 0.4074, 0.633, 0.0563], ["Al", "4e", 0.0874, 0.6736, 0.3885], ["Al", "4e", 0.4514, 0.1686, 0.1231], ["O", "4e", 0.0278, 0.5144, 0.3355], ["O", "4e", 0.037, 0.237, 0.7465], ["O", "4e", 0.1149, 0.7383, 0.5402], ["O", "4e", 0.1895, 0.0057, 0.607], ["O", "4e", 0.3167, 0.2353, 0.9776], ["O", "4e", 0.3197, 0.7228, 0.3845], ["O", "4e", 0.3339, -0.0002, 0.3899], ["O", "4e", 0.4313, 0.0009, 0.1388], ["O", "4e", 0.4754, 0.2488, 0.7674]], "relaxed_in": "r²SCAN", "starting_structure": "a calculated one from the Materials Project"}, "values": {"filled_shells": {"Lu 5d": {"electrons_per_atom": 1.2, "centre_eV": -2.51, "lower_mark_eV": -4.0, "upper_mark_eV": -0.9}, "Lu 4f": {"electrons_per_atom": 14.0, "centre_eV": -1.53, "lower_mark_eV": -2.0, "upper_mark_eV": -0.9}, "Al 3p": {"electrons_per_atom": 0.7, "centre_eV": -3.15, "lower_mark_eV": -4.3, "upper_mark_eV": -1.3}, "O 2p": {"electrons_per_atom": 5.0, "centre_eV": -2.02, "lower_mark_eV": -3.9, "upper_mark_eV": -0.3}}, "shares_within_0.3_eV_of_the_valence_band_top_percent": {"O 2p": 75, "Lu 4f": 21, "Lu 5d": 2, "the rest": 2}, "shares_within_0.3_eV_of_the_conduction_band_bottom_percent": {"Lu 5d": 9, "O 2p": 6, "Al 3p": 4, "the rest": 81}, "shares_of_the_highest_filled_state_percent": {"O 2p": 78, "Lu 4f": 19, "Al 3p": 1, "Lu 5d": 1, "the rest": 2}, "shares_of_the_lowest_empty_state_percent": {"Lu 5d": 8, "Al 3p": 3, "O 2p": 3, "the rest": 86}}, "ground_state": {"method": "r²SCAN", "program": "our DFT code", "energy_above_hull_meV_per_atom": 42, "magnetic_order": "none"}, "notes_on_the_results": {"notes": ["The rest of the states lies in shells that aren't named, such as most elements' outer s, or in no orbital, as between the atoms. At the conduction-band bottom it is so large that the named shells are a poor description. Most metals' empty p shells aren't projected on, so their neighbours' counts and shares take in part of that weight."]}, "run_times": {"this_property": ["Our DFT code, r²SCAN single point with density of states (60 atoms, 36 k-points, 288-point k-mesh for the density of states): 6.2 min on 16 vCPUs (AMD EPYC)."]}}